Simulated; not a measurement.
{"material": "amorphous La₀.₇Si₀.₃O₁.₆₅ on 4H-SiC", "family": "amorphous insulators on GaN and silicon carbide", "design": {"channel": "4H-SiC", "host": "La", "guest": "Si", "share": 0.3, "nitrogen": 0}, "what": "one cell of amorphous La₀.₇Si₀.₃O₁.₆₅", "formula": "La26O61Si11", "method": "Quenched from the melt with the learned potential PET-MAD, which also gave the vibrations, and relaxed with its cell in r²SCAN (our DFT code). The gap with vibrations is from one snapshot, so its difference from the gap at rest is noisy. A gap is at Γ. It passes over one filled level for every 20 anions, and up to as many empty ones that are spread over fewer than ten atoms. The optical permittivity is from r²SCAN in VASP.", "check_against_measurements": {"summary": "Barriers for holes were compared with 18 photoemission values from three groups, mostly of simple oxides on GaN. A change of insulator within one group's values was 0.63 eV off, against 1.03 eV for predicting no change, but among the metal oxides alone it was hardly better than predicting no change. Barriers for electrons failed the same check (1.6 eV off, no better than no change), and oxynitrides, the interface's own dipole and the other properties are unchecked.", "properties": {"barrier for holes": {"bar": "missed, with an error in a change of 0.63 eV, where 0.5 was allowed and predicting no change gives 1.03", "least_change_taken_as_resolved": "0.65 eV"}}, "failed": {"barrier for electrons": "an error in a change of 1.63 eV, against a bar of 0.50 and 1.60 for predicting no change"}}, "known_limit": "Against 12 measured cases on GaN and SiC, ten of this method's conduction edges were within about 0.8 eV, as often high as low. MgO's was about 3 eV too low, and that of an oxide of Al and Ti 1.5 eV too high. So a change in the barrier for electrons between insulators was no better than predicting none.", "caveats": ["By our own rule, a cell is partly crystallised if its cations' strongest Bragg peak is over half a perfect crystal's. Glassy ones have 0.15 to 0.4 of it, and some lie between.", "The hybrid's gaps of these glasses can miss those of real films by about 2 eV either way. Silica's is 9.9 eV against a measured 8.9 (Afanas'ev and Stesmans, 2000), and MgO's barriers on GaN are 2.3 eV for holes and 0.1 for electrons, against a measured 1.2 and 2.8 (Supardan and colleagues, 2019)."], "quench_ps": 14.7, "partly_crystallised": false, "density_g_cm3": 5.3, "optical_permittivity_zz": 3.61, "gap_ev": {"r2scan": 4.364, "hse06": 5.44, "dielectric_dependent_pbe0": 6.426, "dielectric_dependent_pbe0_with_vibrations": 5.836}, "cations": {"La": {"anions_around": 7.115, "median_bond_angstrom": 2.534}, "Si": {"anions_around": 4.0, "median_bond_angstrom": 1.631}}, "largest_force_left_ev_angstrom": 0.035, "structure_from_learned_potential": {"lattice_angstrom": [[11.534, 0.0, 0.0], [0.0, 11.534, 0.0], [0.0, 0.0, 11.534]], "sites_fractional": [["La", 0.6461, 0.68, 0.3893], ["La", 0.3081, 0.7887, 0.2208], ["La", 0.8021, 0.574, 0.1221], ["Si", 0.3139, 0.9107, 0.8933], ["Si", 0.969, 0.3307, 0.287], ["O", 0.2656, 0.9237, 0.5942], ["O", 0.6348, 0.9359, 0.0575], ["La", 0.8016, 0.0699, 0.8731], ["O", 0.0047, 0.5759, 0.0439], ["O", 0.8616, 0.8903, 0.5741], ["O", 0.4946, 0.7598, 0.0913], ["O", 0.281, 0.6235, 0.1155], ["O", 0.9104, 0.2519, 0.6691], ["La", 0.536, 0.0248, 0.3939], ["O", 0.1287, 0.6403, 0.379], ["O", 0.0801, 0.8348, 0.2025], ["O", 0.421, 0.2932, 0.7229], ["O", 0.9258, 0.2458, 0.9733], ["Si", 0.5477, 0.8742, 0.1523], ["O", 0.4919, 0.0936, 0.5769], ["Si", 0.3031, 0.3457, 0.0542], ["O", 0.4525, 0.6667, 0.306], ["La", 0.9514, 0.7597, 0.3988], ["O", 0.7428, 0.141, 0.0759], ["La", 0.2843, 0.236, 0.3168], ["O", 0.0764, 0.1091, 0.598], ["La", 0.0826, 0.9137, 0.689], ["La", 0.589, 0.4027, 0.8955], ["O", 0.4444, 0.964, 0.1857], ["O", 0.6543, 0.51, 0.2712], ["O", 0.4021, 0.4185, 0.9828], ["O", 0.6166, 0.57, 0.0038], ["O", 0.0914, 0.497, 0.5595], ["O", 0.7299, 0.0845, 0.3422], ["O", 0.9614, 0.9836, 0.3283], ["Si", 0.8265, 0.255, 0.0718], ["La", 0.8019, 0.9661, 0.1908], ["O", 0.1289, 0.2711, 0.7598], ["O", 0.7462, 0.3691, 0.062], ["O", 0.1502, 0.061, 0.2004], ["La", 0.8635, 0.6965, 0.7079], ["O", 0.4274, 0.9846, 0.9279], ["O", 0.9443, 0.2888, 0.4164], ["O", 0.7384, 0.0648, 0.6415], ["La", 0.3165, 0.6308, 0.9138], ["La", 0.3101, 0.1473, 0.64], ["La", 0.63, 0.762, 0.9194], ["La", 0.8742, 0.1141, 0.4867], ["O", 0.0083, 0.7902, 0.8153], ["O", 0.6287, 0.8686, 0.5528], ["La", 0.0093, 0.7874, 0.0078], ["O", 0.7374, 0.8859, 0.7693], ["O", 0.8858, 0.2487, 0.2027], ["O", 0.6463, 0.4401, 0.6963], ["O", 0.2487, 0.8356, 0.9955], ["O", 0.8974, 0.5099, 0.7484], ["La", 0.8782, 0.432, 0.5601], ["La", 0.4213, 0.7682, 0.6093], ["Si", 0.2786, 0.9428, 0.4568], ["O", 0.8205, 0.7331, 0.2559], ["O", 0.0606, 0.7285, 0.5769], ["O", 0.1622, 0.9105, 0.3852], ["O", 0.385, 0.8601, 0.4195], ["O", 0.6378, 0.1999, 0.8689], ["La", 0.6067, 0.2313, 0.6552], ["Si", 0.0287, 0.1873, 0.7068], ["La", 0.6775, 0.2967, 0.3034], ["Si", 0.0875, 0.9589, 0.2694], ["O", 0.103, 0.318, 0.2543], ["O", 0.2164, 0.9993, 0.8383], ["O", 0.3209, 0.206, 0.0519], ["O", 0.9291, 0.4635, 0.2653], ["O", 0.2737, 0.6359, 0.5669], ["O", 0.7184, 0.2906, 0.4915], ["O", 0.6234, 0.8618, 0.2703], ["O", 0.8271, 0.6311, 0.5075], ["O", 0.4583, 0.5597, 0.7609], ["La", 0.5094, 0.1181, 0.0433], ["La", 0.4792, 0.5411, 0.167], ["La", 0.2866, 0.4385, 0.6531], ["Si", 0.579, 0.5623, 0.6825], ["O", 0.3586, 0.8078, 0.8021], ["O", 0.6569, 0.6633, 0.7416], ["O", 0.2887, 0.2997, 0.5039], ["O", 0.9944, 0.0863, 0.8035], ["O", 0.9439, 0.9908, 0.0271], ["O", 0.3147, 0.0722, 0.4268], ["La", 0.1068, 0.12, 0.9942], ["La", 0.1294, 0.5166, 0.1959], ["O", 0.5063, 0.2031, 0.269], ["La", 0.0293, 0.4376, 0.8769], ["O", 0.8088, 0.7391, 0.9886], ["Si", 0.7325, 0.9234, 0.6314], ["Si", 0.1402, 0.623, 0.5212], ["O", 0.3211, 0.395, 0.188], ["O", 0.1922, 0.532, 0.8146], ["O", 0.1703, 0.3713, 0.0187], ["O", 0.5415, 0.6016, 0.5537]]}, "structure_after_r2scan": {"lattice_angstrom": [[11.386, -0.056, 0.076], [-0.056, 11.932, -0.074], [0.076, -0.074, 11.292]], "sites_fractional": [["La", 0.6466, 0.6735, 0.3958], ["La", 0.304, 0.7857, 0.2284], ["La", 0.8071, 0.5663, 0.123], ["Si", 0.2986, 0.9023, 0.9045], ["Si", 0.9755, 0.3205, 0.2745], ["O", 0.2691, 0.9368, 0.6081], ["O", 0.6334, 0.9363, 0.0456], ["La", 0.779, 0.0606, 0.8746], ["O", 0.0164, 0.5729, 0.0414], ["O", 0.8601, 0.8795, 0.5777], ["O", 0.4957, 0.7622, 0.0934], ["O", 0.2892, 0.6225, 0.1214], ["O", 0.9226, 0.2583, 0.6665], ["La", 0.5292, 0.0272, 0.3916], ["O", 0.1417, 0.6647, 0.3606], ["O", 0.0739, 0.8439, 0.2091], ["O", 0.429, 0.3123, 0.7063], ["O", 0.9241, 0.2384, 0.975], ["Si", 0.5481, 0.8781, 0.148], ["O", 0.4957, 0.1139, 0.5723], ["Si", 0.3141, 0.3439, 0.0667], ["O", 0.4593, 0.6703, 0.3163], ["La", 0.947, 0.765, 0.3979], ["O", 0.7263, 0.1483, 0.0783], ["La", 0.2581, 0.2289, 0.3133], ["O", 0.0815, 0.1082, 0.602], ["La", 0.0742, 0.9132, 0.6865], ["La", 0.6046, 0.4, 0.9012], ["O", 0.4418, 0.9618, 0.1871], ["O", 0.6496, 0.5053, 0.2786], ["O", 0.4516, 0.3536, 0.0234], ["O", 0.6224, 0.5663, 0.0134], ["O", 0.1148, 0.5068, 0.5206], ["O", 0.7208, 0.0958, 0.3471], ["O", 0.9488, 0.9834, 0.3367], ["Si", 0.8211, 0.2517, 0.0721], ["La", 0.7939, 0.984, 0.1926], ["O", 0.1241, 0.2401, 0.7944], ["O", 0.7514, 0.3683, 0.066], ["O", 0.1398, 0.0645, 0.2134], ["La", 0.8698, 0.6841, 0.7096], ["O", 0.3981, 0.9939, 0.9375], ["O", 0.997, 0.2719, 0.4044], ["O", 0.7391, 0.0597, 0.6374], ["La", 0.2952, 0.6276, 0.909], ["La", 0.3102, 0.1664, 0.6392], ["La", 0.63, 0.7506, 0.9208], ["La", 0.8768, 0.1269, 0.4843], ["O", 0.0166, 0.7808, 0.814], ["O", 0.6227, 0.871, 0.551], ["La", 0.0039, 0.7898, 0.0095], ["O", 0.7239, 0.8876, 0.7722], ["O", 0.8729, 0.2426, 0.2096], ["O", 0.6515, 0.4506, 0.7008], ["O", 0.2425, 0.8205, 0.0075], ["O", 0.9242, 0.5054, 0.7338], ["La", 0.9092, 0.4343, 0.5369], ["La", 0.4268, 0.7824, 0.6118], ["Si", 0.2732, 0.9521, 0.4666], ["O", 0.8164, 0.7141, 0.259], ["O", 0.0589, 0.7253, 0.57], ["O", 0.1502, 0.9197, 0.4022], ["O", 0.3774, 0.8695, 0.4228], ["O", 0.641, 0.2043, 0.8574], ["La", 0.6174, 0.2413, 0.6496], ["Si", 0.0239, 0.1771, 0.7146], ["La", 0.6648, 0.299, 0.2984], ["Si", 0.0797, 0.9623, 0.2806], ["O", 0.0935, 0.3138, 0.1956], ["O", 0.1858, 0.9749, 0.8581], ["O", 0.2863, 0.2096, 0.0678], ["O", 0.9305, 0.4492, 0.2818], ["O", 0.2806, 0.6594, 0.5568], ["O", 0.7462, 0.2986, 0.4803], ["O", 0.6284, 0.869, 0.2662], ["O", 0.8318, 0.6229, 0.5066], ["O", 0.4671, 0.5629, 0.7918], ["La", 0.4869, 0.1251, 0.0522], ["La", 0.4783, 0.5447, 0.1718], ["La", 0.3183, 0.4613, 0.618], ["Si", 0.5759, 0.5641, 0.6916], ["O", 0.3553, 0.8085, 0.8092], ["O", 0.654, 0.6738, 0.7258], ["O", 0.2825, 0.3039, 0.5001], ["O", 0.9705, 0.0741, 0.7962], ["O", 0.931, 0.9856, 0.0312], ["O", 0.3085, 0.0769, 0.4306], ["La", 0.0951, 0.113, 0.9943], ["La", 0.1344, 0.5157, 0.1955], ["O", 0.4946, 0.1954, 0.2628], ["La", 0.0464, 0.4265, 0.8667], ["O", 0.814, 0.7191, 0.9739], ["Si", 0.7308, 0.9215, 0.6312], ["Si", 0.1502, 0.6376, 0.5043], ["O", 0.3192, 0.396, 0.204], ["O", 0.1985, 0.5217, 0.7804], ["O", 0.2234, 0.4215, 0.9981], ["O", 0.5162, 0.5865, 0.5646]]}, "run_times": ["r²SCAN and HSE06 on the channel's crystal in our DFT code (8 atoms): 8 s on 16 vCPUs (Intel Xeon).", "melt, quench and vibrations of the glass with PET-MAD, 6 runs (98 atoms): 1,743 to 2,119 s each on 4 vCPUs (AMD EPYC).", "r²SCAN relaxation of the glass in our DFT code, 6 runs (98 atoms): 202 to 848 s each on 16 vCPUs (AMD EPYC, Intel Xeon).", "levels of the glass in our DFT code, once with HSE06 and twice with dielectric-dependent PBE0, 6 runs (98 atoms): 207 to 514 s each on 16 vCPUs (AMD EPYC).", "melt and quench of the insulator on the channel with PET-MAD, 10 runs (270 atoms): 756 to 2,192 s each on 16 vCPUs (AMD EPYC, Intel Xeon).", "r²SCAN relaxation of the stack in our DFT code, 10 runs (366 atoms): 169 to 411 s each on 16 vCPUs (AMD EPYC, Intel Xeon)."]}